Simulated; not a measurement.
{"formula": "La4ZnGeO", "space_group": "Cmcm", "property": "plasma frequency and Fermi velocity", "method": {"name": "r²SCAN", "program": "The DFT code and BoltzTraP2 26.3.1", "known_error": "In our tests on 28 metals, its plasma frequencies missed the measured ones by 13% in the median and were mostly too high, most of all in the magnets Fe and FeSn, at 1.7 and 2.6 times the measured."}, "notes": ["BoltzTraP2 interpolated the bands from 1750 irreducible k-points. The sums over the Fermi surface are at 300 K, without spin–orbit coupling. The plasma frequency is Drude's, unscreened. All electrons are taken to have one mean free path λ, which isn't calculated. Correlations that make electrons heavier are left out."], "values": {"plasma_frequency_eV": 2.37, "rms_fermi_velocity_1e5_m_per_s": 2.7, "resistivity_times_mean_free_path_1e-16_ohm_m2": 24.9, "lowest_plasma_frequency_eV": 2.26, "highest_plasma_frequency_eV": 2.52, "resistivity_times_mean_free_path_along_best_axis_1e-16_ohm_m2": 22.4, "resistivity_times_mean_free_path_along_worst_axis_1e-16_ohm_m2": 28.4}, "structure": {"cell": {"a": 6.87, "b": 16.163, "c": 6.87}, "sites": [["La", "4c", 0, 0.0717, 0.25], ["La", "4c", 0, 0.4312, 0.25], ["La", "8d", 0.25, 0.25, 0], ["Zn", "4c", 0, 0.6192, 0.25], ["Ge", "4c", 0, 0.8856, 0.25], ["O", "4c", 0, 0.2529, 0.25]], "relaxed_in": "r²SCAN", "starting_structure": "a calculated one from the Alexandria database"}, "ground_state": {"method": "r²SCAN", "program": "dft", "energy_above_hull_meV_per_atom": 85, "magnetic_order": "none"}, "notes_on_the_results": {"notes": ["The plasma frequency is 2.52 eV along b, 2.34 along a and 2.26 along c, with a root mean square of 2.37. On their own k-mesh, these sums have 0.80 states per eV and atom at the Fermi level.", "The resistivity times λ is 22.4 × 10⁻¹⁶ Ω m² along b, 24.7 along a and 28.4 along c, with a harmonic mean of 24.9."]}, "run_times": {"this_property": ["r²SCAN single point with band energies, 9 runs (14 atoms, 120 k-points): from 17 s (bands at 268 k-points) to 5.1 min (bands at 1,750 k-points) on 16 vCPUs, summing to 13 min.", "BoltzTraP2, band interpolation and Boltzmann transport, 5 runs (14 atoms, 8 bands): from 4 s (42 irreducible k-points) to 26 s (1,750 irreducible k-points) on 4 vCPUs (AMD EPYC), summing to 44 s.", "Together these used 3.5 vCPU-hours."]}}